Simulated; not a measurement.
{"formula": "Ca2RuIrGe2", "space_group": "Ibam", "property": "electric field gradients and quadrupole couplings", "method": {"name": "r²SCAN", "program": "dft", "known_error": "These runs use's own PAW data, which differ from the ground state's."}, "notes": ["The gradients are for atoms at rest. Vzz is the tensor's principal value of largest size. A coupling is the size of eQVzz/h, for the isotope's tabulated quadrupole moment Q (Stone, IAEA, INDC(NDS)-0833, 2021).", "Spin–orbit coupling is left out, which can move the gradients at and beside Ir. In our tests it moved some heavy elements' by next to nothing, and Bi's in Bi₂Se₃ by over half."], "caution": "Some of these results are doubtful; see the notes after them.", "structure": {"cell": {"a": 6.032, "b": 13.479, "c": 6.029}, "sites": [["Ca", "8j", 0.2462, 0.3407, 0], ["Ru", "4a", 0, 0, 0.25], ["Ir", "4b", 0.5, 0, 0.25], ["Ge", "8j", 0.2431, 0.0967, 0]], "relaxed_in": "r²SCAN", "starting_structure": "a calculated one from the Alexandria database"}, "values": {"sites": {"Ca": {"Vzz_1e21_V_per_m2": -1.19, "asymmetry": 0.03, "isotope": "43Ca", "quadrupole_coupling_size_MHz": 1.18, "highest_NQR_line_MHz": 0.252}, "Ru": {"Vzz_1e21_V_per_m2": 6.52, "asymmetry": 0.87, "isotope": "101Ru", "quadrupole_coupling_size_MHz": 72.5, "highest_NQR_line_MHz": 19.6}, "Ir": {"Vzz_1e21_V_per_m2": -14.0, "asymmetry": 0.99, "isotope": "191Ir", "quadrupole_coupling_size_MHz": 277, "highest_NQR_line_MHz": 160}, "Ge": {"Vzz_1e21_V_per_m2": -3.16, "asymmetry": 0.74, "isotope": "73Ge", "quadrupole_coupling_size_MHz": 15.0, "highest_NQR_line_MHz": 2.39}}}, "ground_state": {"method": "r²SCAN", "program": "dft", "energy_above_hull_meV_per_atom": 9, "magnetic_order": "none"}, "notes_on_the_results": {"notes": ["By Löwdin's projections in the DFT code, Ir's d orbitals hold 8.13 electrons, and dxy + dx²−y² − (dxz + dyz)/2 − dz² is +0.09, with z along the axis of Vzz. These counts move charge from anions to cations, so they compare only between sites with like neighbours, and to about 0.03 electron. A positive imbalance makes Vzz more positive, but uneven p orbitals, which aren't counted, often outweigh it.", "The gradient at Ir is less sure than the known error says.", "At Ca, Ru and Ge, a coarser mesh of k-points may change the gradient by up to a quarter, or by 0.04 × 10²¹ V/m² where it is small.", "Where the asymmetry is near 1, Vzz's sign and axis say little."]}, "run_times": {"this_property": ["r²SCAN single point with electric field gradients (12 atoms, 864 k-points): 78 s on 4 vCPUs (Intel Xeon).", "r²SCAN single point with electric field gradients on a coarser k-mesh as a check (12 atoms, 432 k-points): 39 s on 4 vCPUs (Intel Xeon).", "r²SCAN single point (12 atoms, 432 k-points): 19 s on 16 vCPUs (AMD EPYC).", "Together these used 13 vCPU-minutes."]}}